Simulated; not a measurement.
{"formula": "ZrAuGa", "space_group": "P6_3/mmc", "property": "magnetic ground state among collinear orders", "method": {"name": "r²SCAN", "program": "dft", "known_error": "On metals with no moment on V to Ni or in an f shell in our tests, it told rightly whether a magnet has a net moment or is an antiferromagnet in 4 of 7, gave moments to 7 of 18 that have no magnetic order, and made weak magnets' moments several times too large. Its competing phases and elements may have used any of our builds. Put on one zero, their energies agreed within 0.13 meV per atom in nine of ten, but about one magnetic run in fifty ended in another state."}, "notes": ["The moments are spins alone, and a site's is that within a sphere whose radius is about 0.4 of its atom's shortest bond.", "The values with spin–orbit coupling rest on a further run, with no atom moved and the spins started along c. All the others leave it out."], "caution": "Some of these results are doubtful; see the notes after them.", "structure": {"cell": {"a": 4.44, "c": 6.411}, "sites": [["Zr", "2a", 0, 0, 0], ["Au", "2c", "1/3", "2/3", 0.25], ["Ga", "2d", "1/3", "2/3", 0.75]], "relaxed_in": "r²SCAN", "starting_structure": "a guess, made by putting other elements into another crystal's structure, and relaxing or resizing it with learned potentials"}, "values": {"magnetic_order": "antiferromagnetic", "kind_of_order_is_decided_in_this_method": false, "net_moment_μB_per_formula_unit": 0.0, "site_moments_μB": {"Zr": [0.25, -0.25]}, "with_spin_orbit": {"sizes_of_spin_moments_μB": {"Zr": 0.21}}, "without_it_on_the_same_k_points": {"sizes_of_spin_moments_μB": {"Zr": 0.22}}, "list_of_orders": [{"order": "the ground state's order (spins opposed in 2/3 of the Zr–Zr pairs at 4.45 Å)", "energy_meV_per_magnetic_atom": -3.3}, {"order": "parallel spins", "energy_meV_per_magnetic_atom": 0}, {"order": "no moments", "energy_meV_per_magnetic_atom": 4.4}]}, "ground_state": {"method": "r²SCAN", "program": "dft", "energy_above_hull_meV_per_atom": 50}, "notes_on_the_results": {"notes": ["By their coarse meshes of k-points, the list's energies can be several meV off.", "The crystal lies 50 meV per atom above another structure of this formula, one from the Materials Project in space group P-6m2.", "The magnetic order is undecided, since the lowest states are too close to rank with confidence. One of them has a net moment of 0.3 μB per formula unit, and the values are for another. Spins are parallel out to 3.21 Å, and opposed in 2/3 of the Zr–Zr pairs at 4.44 Å and in 2/3 at 5.48 Å. The spins form alternating (100) layers, 3.8 Å apart. DFT often gives a metal weak moments that the real one lacks, so this one's may not be real.", "This is the lowest state found from seven collinear starts. The list's distances and energies, per Zr, are from rougher runs with fewer k-points, on the structure relaxed from parallel spins. With the two compared states relaxed and with the full k-points, this state lies 0.8 meV per Zr below parallel spins."]}}